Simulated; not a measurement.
{"formula": "Y2Se3", "space_group": "C2/c", "property": "Bader charges", "method": {"name": "r²SCAN+rVV10, with Bader's analysis of the density", "program": "our DFT code", "known_error": "In our tests on over 100 crystals, our DFT code's and VASP's mean charges of an element differed by 0.01 e in the median, and by about 0.3 e at most, in perchlorates, where our DFT code's match a calculation with all the electrons."}, "notes": ["A Bader charge is not an oxidation state: in a salt it's usually smaller, and in an alloy it also counts how the atoms share the space.", "Our own script averages the atoms' charges, and gives any maximum of the density on a bond between two like atoms of a non-metal or metalloid to those atoms.", "The remaining notes are on the crystal's structure and ground state.", "The gap in r²SCAN+rVV10 is typically 20 to 30% too narrow, by our tests."], "caution": "The crystal's structure or ground state is in some doubt; see the notes after the results.", "values": {"mean_charges_e": {"Y": 1.96, "Se": -1.31}, "mean_basin_volumes_Å3": {"Y": 15.1, "Se": 37.2}}, "structure": {"cell": {"a": 7.128, "b": 12.077, "c": 7.018, "beta": 109.61}, "sites": [["Y", "4e", 0, 0.2429, 0.25], ["Y", "4e", 0, 0.5864, 0.25], ["Se", "4c", 0.25, 0.25, 0], ["Se", "8f", 0.2352, 0.4133, 0.4979]], "relaxed_in": "r²SCAN+rVV10", "starting_structure": "a calculated one from the Alexandria database"}, "ground_state": {"method": "r²SCAN+rVV10", "program": "our DFT code", "energy_above_hull_meV_per_atom": 24, "magnetic_order": "none"}, "notes_on_the_results": {"notes": ["The remaining notes are on the crystal's structure and ground state.", "The crystal lies 24 meV per atom above another structure of this formula, one from the Materials Project in space group Fddd."]}, "run_times": {"this_property": ["Our DFT code, r²SCAN+rVV10 single point with Bader charges (10 atoms, 135 k-points): 15 s on 16 vCPUs (AMD EPYC)."]}}